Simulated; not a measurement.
{"formula": "CsMgUBr6", "space_group": "P-31c", "property": "magnetic ground state among collinear orders", "method": {"name": "r²SCAN+U (U = 1 eV on uranium)", "program": "dft", "known_error": "On oxides and halides of Ce and uranium we have tested it on only two measured magnets, which are too few to give its error."}, "notes": ["The moments are spins alone, and a site's is that within a sphere whose radius is about 0.4 of its atom's shortest bond.", "The values with spin–orbit coupling rest on a further run, with no atom moved and the spins started along c. All the others leave it out. A small change in an actinide's spin doesn't show that the coupling matters little.", "The moments on uranium are the spins alone, without the orbital moment, which opposes the spin and is usually as large or larger. The real moments on uranium, and their order, may be quite different, or they may vanish.", "In our tests on UO₂, CeO₂ and CeF₃, the gap in r²SCAN+U was about 1 to 3 eV too narrow (against the measured gaps in Chen and Kaltsoyannis, J. Phys. Chem. C 126, 11426, 2022; Lukens et al., Chemical Science, 2023; and Itoh et al., Journal of Luminescence, 2009).", "With spin–orbit coupling a gap in r²SCAN+U is usually too narrow, so it needn't be nearer the real one than the gap without."], "caution": "Some of these results are doubtful; see the notes after them.", "structure": {"cell": {"a": 7.302, "c": 16.185}, "sites": [["Cs", "2b", 0, 0, 0], ["Mg", "2c", "1/3", "2/3", 0.25], ["U", "2d", "2/3", "1/3", 0.25], ["Br", "12i", 0.0239, 0.3811, 0.1513]], "relaxed_in": "r²SCAN+U (U = 1 eV on uranium)", "starting_structure": "a calculated one from the Alexandria database"}, "values": {"magnetic_order": "ferromagnetic", "kind_of_order_is_decided_in_this_method": false, "net_moment_μB_per_formula_unit": 3.0, "magnetisation_T": 0.094, "site_moments_μB": {"U": 2.79}, "with_spin_orbit": {"sizes_of_spin_moments_μB": {"U": 2.68}, "net_spin_moment_μB_per_formula_unit": 2.9}, "without_it_on_the_same_k_points": {"sizes_of_spin_moments_μB": {"U": 2.79}, "net_spin_moment_μB_per_formula_unit": 3.0}, "list_of_orders": [{"order": "spins opposed in none of the U–U pairs at 7.30 Å and half at 9.13 Å", "energy_meV_per_magnetic_atom": 0.0}, {"order": "parallel spins", "energy_meV_per_magnetic_atom": 0}, {"order": "spins opposed in none of the U–U pairs at 7.30 Å and all at 9.13 Å", "energy_meV_per_magnetic_atom": 0.0}, {"order": "spins opposed in 2/3 of the U–U pairs at 7.30 Å and half at 9.13 Å", "energy_meV_per_magnetic_atom": 0.1}]}, "ground_state": {"method": "r²SCAN+U", "program": "dft", "energy_above_hull_meV_per_atom": 40}, "notes_on_the_results": {"notes": ["By their coarse meshes of k-points, the list's energies can be several meV off.", "The magnetic order is undecided, since the lowest states are too close to rank with confidence. One of them has opposed spins and no net moment, and the values are for another. The spins lie 7.3 Å or more apart and hardly couple, so they would be paramagnetic at all but the lowest temperatures.", "This is the lowest state found from seven collinear starts. The list's distances and energies, per U, are from rougher runs with fewer k-points, on the structure relaxed from parallel spins. In the rougher runs, an opposed order at +0.2 meV per U has a gap in r²SCAN+U that is 0.08 eV wider than parallel spins'. The list leaves out further states, from +0.2 up.", "The electrons with a U may settle in several states, and this is the lowest that a search found in this cell."]}}